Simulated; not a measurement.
{"formula": "SrGa4Se7", "space_group": "Pmn2_1", "property": "electric field gradients and quadrupole couplings", "method": {"name": "r²SCAN+rVV10", "program": "dft", "known_error": "In our tests on 74 crystals, 83 quadrupole couplings of various elements lay typically 10% from the measured ones, and within 25% four times in five, though small ones can be far off."}, "notes": ["The gradients are for atoms at rest. Vzz is the tensor's principal value of largest size. A coupling is the size of eQVzz/h, for the isotope's tabulated quadrupole moment Q (Stone, IAEA, INDC(NDS)-0833, 2021). A site's number counts its element's sites in the structure's order.", "The remaining notes are on the crystal's structure and ground state.", "The gap in r²SCAN+rVV10 is typically 20 to 30% too narrow, by our tests."], "values": {"sites": {"Sr": {"Vzz_1e21_V_per_m2": -2.88, "asymmetry": 0.04, "isotope": "87Sr", "quadrupole_coupling_size_MHz": 21.2, "highest_NQR_line_MHz": 3.54}, "Ga1": {"Vzz_1e21_V_per_m2": 3.71, "asymmetry": 0.43, "Vzz_axis": "towards a neighbouring Se", "isotope": "69Ga", "quadrupole_coupling_size_MHz": 15.3, "highest_NQR_line_MHz": 7.91}, "Ga2": {"Vzz_1e21_V_per_m2": -5.76, "asymmetry": 0.36, "Vzz_axis": "at 26° to its shortest bond (to Se)", "isotope": "69Ga", "quadrupole_coupling_size_MHz": 23.8, "highest_NQR_line_MHz": 12.2}, "Se1": {"Vzz_1e21_V_per_m2": -25.7, "asymmetry": 0.58}, "Se2": {"Vzz_1e21_V_per_m2": -23.4, "asymmetry": 0.65}, "Se3": {"Vzz_1e21_V_per_m2": -24.8, "asymmetry": 0.51}, "Se4": {"Vzz_1e21_V_per_m2": -14.5, "asymmetry": 0.07}}}, "structure": {"cell": {"a": 15.416, "b": 6.497, "c": 6.24}, "sites": [["Sr", "2a", 0, 0.1157, 0], ["Ga", "4b", 0.1211, 0.6608, 0.3009], ["Ga", "4b", 0.2507, 0.8232, 0.8141], ["Se", "2a", 0, 0.8528, 0.4351], ["Se", "4b", 0.1129, 0.6973, 0.9189], ["Se", "4b", 0.1122, 0.3107, 0.4128], ["Se", "4b", 0.2421, 0.1853, 0.9201]], "relaxed_in": "r²SCAN+rVV10", "starting_structure": "a calculated one from the Alexandria database"}, "ground_state": {"method": "r²SCAN+rVV10", "program": "dft", "energy_above_hull_meV_per_atom": 43, "magnetic_order": "none"}, "notes_on_the_results": {"notes": ["By Löwdin's projections, Ga1's p orbital along the axis of Vzz holds 0.56 electrons, and the two across it 0.60 each on average; Ga2's p orbital along the axis of Vzz holds 0.62 electrons, and the two across it 0.56 each on average. These counts move charge from anions to cations, so they compare only between sites with like neighbours, and to about 0.03 electron. In our tests an imbalance of under 0.2 electron followed the gradient poorly."]}, "run_times": {"this_property": ["r²SCAN+rVV10 single point with electric field gradients (24 atoms, 60 k-points): 31 s on 16 vCPUs (AMD EPYC).", "r²SCAN+rVV10 single point (24 atoms, 60 k-points): 41 s on 16 vCPUs (AMD EPYC).", "Together these used 19 vCPU-minutes."]}}